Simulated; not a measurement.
{"formula": "Ba2Cu2ThS5", "space_group": "C2/m", "property": "electric field gradients and quadrupole couplings", "method": {"name": "r²SCAN", "program": "dft", "known_error": "In our tests on 74 crystals, 83 quadrupole couplings of various elements lay typically 10% from the measured ones, and within 25% four times in five, though small ones can be far off."}, "notes": ["The gradients are for atoms at rest. Vzz is the tensor's principal value of largest size. A coupling is the size of eQVzz/h, for the isotope's tabulated quadrupole moment Q (Stone, IAEA, INDC(NDS)-0833, 2021). A site's number counts its element's sites in the structure's order.", "Spin–orbit coupling is left out, which can move the gradients at and beside Th. In our tests it moved some heavy elements' by next to nothing, and Bi's in Bi₂Se₃ by over half.", "We haven't compared a gradient at Th with measurement, so the known error doesn't cover it.", "The remaining notes are on the crystal's structure and ground state.", "r²SCAN puts Cu's and Ag's filled d levels too high, so such a compound's gap is typically 0.6 to 1.1 eV too narrow, and can close."], "caution": "Some of these results are doubtful; see the notes after them.", "values": {"sites": {"Ba": {"Vzz_1e21_V_per_m2": 5.07, "asymmetry": 0.83, "isotope": "137Ba", "quadrupole_coupling_size_MHz": 28.9, "highest_NQR_line_MHz": 16.1}, "Cu": {"Vzz_1e21_V_per_m2": 1.55, "asymmetry": 0.54, "Vzz_axis": "towards a neighbouring S", "isotope": "63Cu", "quadrupole_coupling_size_MHz": 8.24, "highest_NQR_line_MHz": 4.31}, "Th": {"Vzz_1e21_V_per_m2": 18.6, "asymmetry": 0.7, "isotope": "229Th", "quadrupole_coupling_size_MHz": 1402, "highest_NQR_line_MHz": 390}, "S1": {"Vzz_1e21_V_per_m2": 7.33, "asymmetry": 0.27, "isotope": "33S", "quadrupole_coupling_size_MHz": 12.3, "highest_NQR_line_MHz": 6.22}, "S2": {"Vzz_1e21_V_per_m2": 6.03, "asymmetry": 0.8, "isotope": "33S", "quadrupole_coupling_size_MHz": 10.1, "highest_NQR_line_MHz": 5.57}, "S3": {"Vzz_1e21_V_per_m2": 4.05, "asymmetry": 0.09, "isotope": "33S", "quadrupole_coupling_size_MHz": 6.8, "highest_NQR_line_MHz": 3.4}}}, "structure": {"cell": {"a": 13.657, "b": 4.128, "c": 9.44, "beta": 115.47}, "sites": [["Ba", "4i", 0.1759, 0, 0.6901], ["Cu", "4i", 0.4471, 0, 0.7014], ["Th", "2a", 0, 0, 0], ["S", "2d", 0, 0.5, 0.5], ["S", "4i", 0.1453, 0, 0.3127], ["S", "4i", 0.3867, 0, 0.0694]], "relaxed_in": "r²SCAN", "starting_structure": "a measured one from the Crystallography Open Database"}, "ground_state": {"method": "r²SCAN", "program": "dft", "energy_above_hull_meV_per_atom": 0, "magnetic_order": "none"}, "notes_on_the_results": {"notes": ["By Löwdin's projections, Cu's d orbitals hold 9.77 electrons, and dxy + dx²−y² − (dxz + dyz)/2 − dz² is +0.01, with z along the axis of Vzz. These counts move charge from anions to cations, so they compare only between sites with like neighbours, and to about 0.03 electron. A positive imbalance makes Vzz more positive, but uneven p orbitals, which aren't counted, often outweigh it.", "Where the asymmetry is near 1, Vzz's sign and axis say little."]}, "run_times": {"this_property": ["r²SCAN single point with electric field gradients (10 atoms, 189 k-points): 21 s on 4 vCPUs (AMD EPYC).", "r²SCAN single point (10 atoms, 189 k-points): 24 s on 4 vCPUs (AMD EPYC).", "Together these used 3.0 vCPU-minutes."]}}